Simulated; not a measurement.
{"formula": "C3H6N7NaO2", "space_group": "C2/c", "property": "surface energy and band edges", "of": {"face": "(1 1 -1)", "terminations": ["H (out of HO), with 2 N at 0.27 Å, C (out of CO) at 0.85 Å, CN2 (out of CH3N2) at 1.32 Å, N at 1.54 Å, H at 1.74 Å, H at 1.85 Å, N at 1.95 Å, O (out of CNO) at 2.17 Å, Na at 2.33 Å, CNO at 2.49 Å, H at 2.81 Å, H at 2.92 Å, 3 H (out of CH3N2) at 3.32 Å, O (out of CO) at 3.85 Å, N at 3.96 Å, NaN at 4.22 Å, O (out of HO) at 4.67 Å and H3N2 at 4.83 Å beneath it as cut", "H (out of HO), with 2 N at 0.27 Å, C (out of CO) at 0.85 Å, CN2 (out of CH3N2) at 1.32 Å, N at 1.54 Å, N at 1.95 Å, CN (out of CNO) at 2.49 Å, 3 H (out of CH3N2) at 3.32 Å, O (out of CO) at 3.85 Å, N at 3.95 Å, NaN at 4.22 Å, O (out of HO) at 4.67 Å and H3N2 at 4.83 Å beneath it as cut"]}, "method": {"name": "r²SCAN+rVV10 on a slab", "program": "dft"}, "notes": ["The cut isn't flat, but goes round some atoms.", "The cut breaks 2.0 Na–O (2.36 Å) and 1.0 Na–N (2.62 Å) bonds per nm², besides 8.2 H···N (1.79 to 1.95 Å) hydrogen bonds, for the two new faces together.", "The slab's two sides differ, so its energy and stress are their means, and any pair of numbers is in the order of the terminations.", "The slab is bare and stoichiometric. A learned potential (PET-OMat) chose its cut.", "The remaining notes are on the crystal's structure and ground state.", "The gap in r²SCAN+rVV10 is typically 20 to 30% too narrow, by our tests."], "caution": "Some of these results are doubtful; see the notes after them.", "structure": {"cell": {"a": 12.855, "b": 10.727, "c": 12.511, "beta": 119.43}, "sites": [["Na", "4a", 0, 0, 0], ["Na", "4e", 0, 0.0069, 0.25], ["C", "8f", 0.0028, 0.4866, 0.8769], ["C", "8f", 0.1714, 0.3464, 0.7103], ["C", "8f", 0.2117, 0.4558, 0.2291], ["O", "8f", 0.0827, 0.1407, 0.4215], ["O", "8f", 0.0818, 0.1356, 0.9116], ["N", "8f", 0.0509, 0.4002, 0.4018], ["N", "8f", 0.0837, 0.3962, 0.9149], ["N", "8f", 0.1191, 0.4617, 0.6832], ["N", "8f", 0.1687, 0.4226, 0.4585], ["N", "8f", 0.1877, 0.4572, 0.966], ["N", "8f", 0.1868, 0.0164, 0.2194], ["N", "8f", 0.2129, 0.1429, 0.2315], ["H", "8f", 0.0542, 0.2269, 0.4045], ["H", "8f", 0.0831, 0.227, 0.9147], ["H", "8f", 0.1205, 0.2609, 0.6853], ["H", "8f", 0.1663, 0.1102, 0.9583], ["H", "8f", 0.1696, 0.1457, 0.4609], ["H", "8f", 0.1976, 0.356, 0.2215]], "relaxed_in": "r²SCAN+rVV10", "starting_structure": "a measured one from the Crystallography Open Database", "slab": {"atoms": 228, "thickness_A": 23.0, "surface_cell": {"a": 8.37, "b": 12.15, "gamma": 105.4}}}, "values": {"mean_surface_energy_J_per_m2": null, "ionisation_energy_eV": null, "electron_affinity_eV": null}, "ground_state": {"method": "r²SCAN+rVV10", "program": "dft", "energy_above_hull_meV_per_atom": 222, "magnetic_order": "none"}, "notes_on_the_results": {"notes": ["As cut, the slab has an electric field inside, from a polar cut or from charge that passes between its sides, and it wasn't relaxed. Another termination of this face needn't have one. Such a field tilts a slab's levels, and makes its energy depend on its thickness. So its figures are unreliable, and none is given as a value."], "on_the_method": {"known_error": "None applies, since it gives no value."}}, "run_times": {"this_property": ["The learned potential PET-OMat, first guess at the structure, which DFT may not use (76 atoms): 35 s on 4 vCPUs (Intel Xeon).", "The learned potential PET-OMat, screening and relaxations of candidate slabs, 9 runs: from 7 s (at most 128 atoms) to 17 min (at most 200 atoms, 7 faces) on 16 vCPUs, summing to 60 min.", "r²SCAN+rVV10 single point, 29 runs: from 14 s (76 atoms, 30 k-points) to 9.9 min (228 atoms, 35 k-points, cell with vacuum) on 16 vCPUs, summing to 57 min.", "r²SCAN+rVV10 relaxation in a fixed cell, 7 runs (cell with vacuum): from 81 s (152 atoms, 2 k-points, 14 steps) to 6.1 min (152 atoms, 4 k-points, 43 steps) on 16 vCPUs (AMD EPYC), summing to 18 min.", "r²SCAN+rVV10 single point with band energies, 5 runs: from 5 s (76 atoms, 9 k-points, bands at 1 k-point) to 4.0 min (228 atoms, 6 k-points, bands at 17 k-points, cell with vacuum) on 16 vCPUs, summing to 10 min.", "HSE06 single point with band energies (76 atoms, 9 k-points, bands at 1 k-point): 23 s on 16 vCPUs (AMD EPYC).", "HSE06 single point, 3 runs (152 atoms, 2 k-points, cell with vacuum): 94 s to 2.0 min each on 16 vCPUs (AMD EPYC), summing to 5.2 min.", "Together these used 40 vCPU-hours.", "These runs were for 9 cuts of its faces together."]}}